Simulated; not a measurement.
{"formula": "Bi12VO20", "space_group": "I23", "property": "lattice thermal conductivity", "of": {"temperature_K": 300}, "method": {"name": "the phonons' Boltzmann equation with three-phonon, four-phonon and isotope scattering but none by electrons, and wave-like tunnelling between branches, on forces from r²SCAN+U", "program": "The DFT code, phono3py 4.13 and FourPhonon 1.3, with our own scripts for the force constants", "known_error": "In our test on six metals, against the lattice's part in published calculations that have the electrons' scattering, three came within 15% and three were about 2 to 4 times too high, and four carbides and nitrides that we checked for their high values were 4 to 9 times too high."}, "notes": ["The crystal is taken as perfectly ordered, and any mixing of its elements on one kind of site, as in a solid solution, would usually lower the conductivity, and greatly if their masses differ widely.", "The conductivity is a mean over directions, for the perfect lattice as it is at 0 K, whether or not that survives to this temperature.", "The force constants were fitted to the forces in 44 randomly displaced supercells, without the long-range forces of Born charges, which need a gap.", "The strongest bonds set the cubic forces' share, which says little of a loosely held atom.", "The carriers' medians are weighted by the heat that each mode carries, and that of the free path needn't be the product of the other two. These medians follow whichever modes still carry the heat, so more scattering can raise them.", "Branches are counted from the lowest at each wavevector.", "The phonons' mesh has 125 wavevectors, and a listed mode's share of the heat is that of all its equivalent wavevectors together. The modes nearest Γ also stand for the longer waves that the mesh misses, so their shares, and those of the lowest frequencies, depend on the mesh. The four-phonon rates are sampled at random, so the lifetime and share of a mode that is scattered mostly that way can be far off.", "Tunnelling between branches is in the conductivity, and is left out of the shares of the heat and of the medians.", "The grains' walls are taken to scatter every phonon.", "The heat capacity and the diffusivity too are the vibrations' alone.", "The supercells' electrons are smeared by 0.2 eV, which weakens any anomaly that comes from the Fermi surface.", "Wavevectors q are in the reciprocal axes of the conventional cell.", "The vibrations are calculated without spin–orbit coupling, which can shift them with such heavy atoms."], "caution": "Some of these results are doubtful; see the notes after them.", "values": {"conductivity_W_per_m_K": 0.93, "isotopically_pure_conductivity_W_per_m_K": 0.93, "conductivity_in_100_nm_grains_W_per_m_K": 0.83, "frequency_below_which_heat_is_carried_in_100_nm_grains_cm-1": {"50%": 27, "90%": 218}, "percent_of_heat_by_the_lowest_three_branches_in_100_nm_grains": 70, "lattice_thermal_diffusivity_mm2_per_s": 0.43, "isochoric_heat_capacity_MJ_per_m3_K": 2.14, "heat_carriers": {"median_free_path_nm": 18, "median_speed_km_per_s": 1.6, "median_lifetime_ps": 9.3, "percent_of_heat_capacity_that_carries_half_the_heat": 0.4}, "frequency_below_which_heat_is_carried_cm-1": {"50%": 27, "90%": 187}, "percent_of_heat_by_frequency_cm-1": {"0 to 50": 78, "50 to 100": 7, "100 to 150": 4, "150 to 200": 2, "200 to 250": 3, "250 to 300": 2, "over 300": 5}, "percent_of_heat_by_branch": {"1": 24, "2": 34, "3": 17, "4": 1, "5": 0, "6": 0, "7 to 99": 23}, "modes_that_carry_the_most_heat": [{"branch": 2, "at": "q = (1/5, 1/5, 0)", "equivalent_wavevectors": 12, "frequency_cm-1": 19, "speed_km_per_s": 1.9, "lifetime_ps": 20, "percent_of_heat": 18.7}, {"branch": 3, "at": "q = (1/5, 1/5, 0)", "equivalent_wavevectors": 12, "frequency_cm-1": 27, "speed_km_per_s": 2.5, "lifetime_ps": 9.7, "percent_of_heat": 15.6}, {"branch": 1, "at": "q = (1/5, 1/5, 0)", "equivalent_wavevectors": 12, "frequency_cm-1": 16, "speed_km_per_s": 1.7, "lifetime_ps": 21, "percent_of_heat": 14.8}, {"branch": 2, "at": "q = (2/5, 1/5, 1/5)", "equivalent_wavevectors": 24, "frequency_cm-1": 29, "speed_km_per_s": 1.5, "lifetime_ps": 9.1, "percent_of_heat": 7.8}, {"branch": 1, "at": "q = (2/5, 1/5, 1/5)", "equivalent_wavevectors": 24, "frequency_cm-1": 26, "speed_km_per_s": 1.1, "lifetime_ps": 9.0, "percent_of_heat": 3.8}, {"branch": 2, "at": "q = (2/5, 0, 0)", "equivalent_wavevectors": 6, "frequency_cm-1": 21, "speed_km_per_s": 1.4, "lifetime_ps": 14, "percent_of_heat": 2.8}, {"branch": 1, "at": "q = (2/5, 0, 0)", "equivalent_wavevectors": 6, "frequency_cm-1": 21, "speed_km_per_s": 1.4, "lifetime_ps": 12, "percent_of_heat": 2.3}, {"branch": 1, "at": "q = (2/5, 2/5, 0)", "equivalent_wavevectors": 12, "frequency_cm-1": 29, "speed_km_per_s": 1.3, "lifetime_ps": 8.1, "percent_of_heat": 2.3}], "heat_capacity_weighted_anharmonic_linewidth_percent_of_frequency": 5.0, "cubic_forces_at_classical_thermal_displacements_percent_of_harmonic": 17, "four_phonon_percent_of_heat_carrying_phonons_scattering": 15, "tunnelling_percent_of_conductivity": 44}, "structure": {"cell": {"a": 10.256}, "sites": [["Bi", "24f", 0.0222, 0.1765, 0.6764], ["V", "2a", 0, 0, 0], ["O", "8c", 0.0971, 0.0971, 0.0971], ["O", "8c", 0.3022, 0.3022, 0.3022], ["O", "24f", 0.0091, 0.3667, 0.2524]], "relaxed_in": "r²SCAN+U (U = 1 eV on V)", "starting_structure": "a guess, made by putting other elements into another crystal's structure, and relaxing or resizing it with learned potentials"}, "ground_state": {"method": "r²SCAN+U", "program": "dft", "energy_above_hull_meV_per_atom": 15, "magnetic_order": "none"}, "notes_on_the_results": {"notes": ["In r²SCAN+U the crystal has no gap, or one of under 0.1 eV. Heat that electrons carry, which is most of a good metal's, is left out, and so is their scattering of phonons. In our test, InAs, InSb and black phosphorus, whose calculated gaps are under 0.1 eV, came within 13% of their measured conductivities. Cu, TiC and θ-TaN came within 15% of the lattice's part in published calculations that have that scattering, but W was 4 times as high. Al was about 2 to 3.5 times as high as published even without it. TiN, HfN, TaC and NbC, which were checked for their high values, were 4 to 9 times as high as published lattice parts.", "The conductivity would be 11% higher without four-phonon scattering, and unchanged in the relaxation-time approximation.", "Our own correction for the longest sound waves, which phono3py's mesh samples poorly, gives 13% of the conductivity.", "Tunnelling isn't calculated again for the mean values without four-phonon scattering, with one isotope of each element and in grains, but is held at 0.41 W/(m K).", "By the fitted force constants, the lowest optical mode at Γ is 47 cm⁻¹, with 97% of its kinetic energy on Bi; and the lowest mode of the waves that double the cell, at H, is 27 cm⁻¹, with 94% of its kinetic energy on Bi. Under 40 cm⁻¹ the fit can be off by tens of cm⁻¹, and can hide a weak instability.", "At 300 K its phonons are strongly damped. Heat then also shifts their frequencies, which is left out, and can change the value by a third or more.", "A separate calculation of its harmonic spectrum, by frozen waves, found no imaginary mode at its own wavevectors.", "The remaining notes are on the crystal's structure and ground state.", "Another structure of this formula, one built by analogy with a form of Bi₁₂ZnO₂₀, in space group I222, which starts out like the crystal and relaxes to a lower minimum, lies 7 meV per atom below the crystal.", "The ground state's Fermi level lies about 0.3 eV above a gap of about 2.9 eV, with 1 electron between them for every 33 atoms. A functional without exact exchange, or a high symmetry, can spread out a carrier that the real crystal traps.", "The crystal comes out as a metal with its U, which suits insulators: a U favours moments, and an order of charges or orbitals that would open a gap can be missed.", "Spin–orbit coupling takes the ground state's density of states at the Fermi level from 0.22 to 0.16 per eV per atom."]}, "run_times": {"this_property": ["Drawing of randomly displaced supercells: 4 s on 4 vCPUs (AMD EPYC).", "r²SCAN+U single point, 48 runs: from 56 s (99 atoms, 12 k-points) to 4.7 min (132 atoms, 12 k-points) on 16 vCPUs (AMD EPYC), summing to 2.0 h.", "phono3py and FourPhonon, phonon Boltzmann transport with three-phonon scattering and randomly sampled four-phonon processes, after a fit of force constants to given forces (33 atoms, 125 three-phonon q-points): 2.1 min on 16 vCPUs (AMD EPYC).", "Together these used 33 vCPU-hours."]}}